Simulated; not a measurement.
{"formula": "SiSe2", "space_group": "P2_1/c", "property": "point defect", "of": {"defect": "interstitial Si"}, "method": {"name": "HSE06 supercell at one k-point, with the atoms held where r²SCAN+rVV10 left them after a search in PBEsol, and corrected for its size", "program": "VASP 6.6.1, with our DFT code for the band gap and the permittivities, and pydefect 0.10.1 for the correction"}, "notes": ["Charges from +4 to −2 were calculated, in a supercell of 96 atoms whose images lie 13.7 Å apart. There, at one mean-value k-point, away from Γ, VASP relaxed 29 defect structures with PBEsol, and then, with r²SCAN+rVV10, the best at each charge that the defect held. A relaxation stops, often at its first step in the second functional, once it is predicted to gain under 4 meV more in the first or 8 meV in the second, and that gain is counted. One that runs out of steps may have up to 50 meV left. The size correction (after Kumagai and Oba) uses a static permittivity of 4.4 to 8.0 by axis.", "Each charge's spin was chosen at a k-point that splits degenerate levels, and in PBEsol unless another came close there, so a higher one may be the true one. Only its likeliest places were calculated, so a lower one may have been missed. Only the nearest neighbours are listed, so longer bonds may be left out.", "The remaining notes are on the crystal's structure and ground state.", "A crystal with this formula and space group has been made, but this one began from another, predicted structure, and needn't have the same arrangement of atoms.", "The gap in r²SCAN+rVV10 is typically 20 to 30% too narrow, by our tests."], "caution": "Some of these results are doubtful; see the notes after them.", "structure": {"cell": {"a": 6.877, "b": 16.45, "c": 11.982, "beta": 90.69}, "sites": [["Si", "4e", 0.1616, 0.1543, 0.2789], ["Si", "4e", 0.1658, 0.5034, 0.2927], ["Si", "4e", 0.3355, 0.1507, 0.7227], ["Si", "4e", 0.336, 0.693, 0.2247], ["Se", "4e", 0.0888, 0.6707, 0.0996], ["Se", "4e", 0.1617, 0.0274, 0.2011], ["Se", "4e", 0.161, 0.2467, 0.1384], ["Se", "4e", 0.2236, 0.1119, 0.8938], ["Se", "4e", 0.281, 0.0347, 0.6219], ["Se", "4e", 0.3324, 0.6092, 0.3757], ["Se", "4e", 0.3379, 0.676, 0.7879], ["Se", "4e", 0.4177, 0.171, 0.3986]], "relaxed_in": "r²SCAN+rVV10", "starting_structure": "a guess, made by putting other elements into another crystal's structure, and relaxing or resizing it with learned potentials"}, "values": {"host_band_gap_eV": 3.09, "stable_charges": [2, 1, 0, -1, -2], "transition_levels": [{"charges": "+2/+1", "above_valence_band_eV": 0.86, "below_conduction_band_eV": 2.23}, {"charges": "+1/0", "above_valence_band_eV": 0.9, "below_conduction_band_eV": 2.18}, {"charges": "0/-1", "above_valence_band_eV": 2.49, "below_conduction_band_eV": 0.59}, {"charges": "-1/-2", "above_valence_band_eV": 2.83, "below_conduction_band_eV": 0.26}]}, "ground_state": {"method": "r²SCAN+rVV10", "program": "our DFT code", "energy_above_hull_meV_per_atom": 0, "magnetic_order": "none"}, "notes_on_the_results": {"notes": ["VASP then ran HSE06 on five of the defect's structures and on the perfect cell, with the atoms held. Those are the states that were stable in r²SCAN or might become so, and the hybrid hasn't tested any other charge. The valence-band top is the perfect cell's highest level, moved by r²SCAN's step from its k-point to the true top, and the gap of 3.1 eV is HSE06's by our DFT code.", "As the Fermi level rises through the gap, the defect's charge goes from +2 to +1, then 0, then −1, then −2. (+2/+1) lies 0.86 eV above the valence-band top and 2.23 eV below the conduction-band bottom. (+1/0) lies 0.90 eV above the valence-band top and 2.18 eV below the conduction-band bottom. (0/−1) lies 2.49 eV above the valence-band top and 0.59 eV below the conduction-band bottom. (−1/−2) lies 2.83 eV above the valence-band top and 0.26 eV below the conduction-band bottom.", "Counting from the valence-band top, the study from r²SCAN+rVV10's energies, in the same gap, has (+2/+1) at 0.77 eV; (+1/0) at 0.92 eV; (0/−1) at 2.27 eV; (−1/−2) at 2.78 eV.", "At a charge of +2, it has 3 Se at 2.55 to 2.60 Å. At a charge of +1, with one unpaired electron and 62% of the atoms' spin on one Si and one Se, it has 2 Se at 2.27 to 2.45 Å and 1 Si at 2.35 Å, and one Se atom has moved 1.3 Å away from it. At a charge of 0, it has 1 Si at 2.36 Å and 2 Se at 2.37 to 2.57 Å, and one Se atom has moved 1.3 Å away from it. At a charge of −1, with one unpaired electron and 70% of the atoms' spin on one Si and one Se, it has 1 Se at 2.17 Å and 2 Si at 2.31 Å, and one Se atom has moved 1.7 Å away from it. At a charge of −2, it has 1 Se at 2.32 Å and 2 Si at 2.34 Å, and one Se atom has moved 1.8 Å away from it.", "That near the conduction-band bottom, and at so high a charge, (−1/−2) may not lie in the gap at all, given the error of the correction for the cell's size.", "The charge +1 is stable by only 0.02 eV, which is within this method's error, so it may not be stable at all. HSE06 often makes so wide a gap too narrow, by a few tenths of an eV or, in the widest, by over 2 eV, so levels may lie further from one edge or both than is given, and one just inside the true gap may be missed."], "on_the_method": {"known_error": "This sort of defect wasn't checked systematically, but donors' levels deeper than 0.1 eV were 0.3 eV from measured ones on average, and anion vacancies' 0.5 eV."}}, "run_times": {"this_property": ["Our DFT code, r²SCAN single point, 2 runs (48 atoms): 16 s (8 k-points) and 29 s (36 k-points) on 16 vCPUs (AMD EPYC).", "Our DFT code, r²SCAN single point with band energies, 3 runs (48 atoms): from 18 s (20 k-points, bands at 4 k-points) to 36 s (8 k-points, bands at 28 k-points) on 16 vCPUs (AMD EPYC), summing to 75 s.", "Our DFT code, HSE06 single point with band energies (48 atoms, 4 k-points, bands at 1 k-point): 6.7 min on 32 vCPUs (Intel Xeon).", "Our DFT code, r²SCAN DFPT Γ-point phonons, permittivity and Born charges with their ground state (48 atoms, 12 k-points, 24-point k-mesh for the density and further k-points of its own for the field's response): 7.5 min on 16 vCPUs (AMD EPYC).", "pydefect, finite-size charge corrections, 31 runs: 2 to 4 s each on 4 vCPUs, summing to 80 s.", "Its runs, timed or not, include those on the perfect crystal, and the semilocal search for the defect's structures."]}}